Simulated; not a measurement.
{"formula": "CsVO3", "space_group": "Pbcm", "property": "an insulator's quasiparticle gap, as photoemission measures it", "method": {"name": "G₀W₀, starting from the crystal as relaxed in r²SCAN", "program": "dft", "settings": {"start": "r²SCAN"}, "as_run": ["G₀W₀ from r²SCAN, by the DFT code, on the structure that r²SCAN relaxed in the DFT code, with the screening's full dependence on frequency and without spin–orbit coupling or phonons."], "by_quantity": ["band gap, least direct gap: G₀W₀ from r²SCAN"], "in_general": "One step of many-body perturbation theory corrects a starting functional's band edges for screened exchange and correlation. Excitons, phonons and spin–orbit coupling, which usually lower absorption edges, are left out. Started from r²SCAN it averaged 0.1 eV above 24 simple solids' measured gaps, and started from HSE06 0.3, scattering by 0.2. Those tests extrapolated the basis, where this calculation takes the DFT code's correction for it, and their errors needn't hold where compact d or f levels form a band edge. The DFT code calculates the quasiparticle levels. Our own scripts extrapolate them in k-points, apply the DFT code's correction for the incomplete basis, interpolate the corrections onto the crystal's denser bands, and for heavy atoms may estimate spin–orbit coupling from its effect in r²SCAN."}, "notes": ["G₀W₀ from r²SCAN, by the DFT code, on the structure that r²SCAN relaxed in the DFT code, with the screening's full dependence on frequency and without spin–orbit coupling or phonons."], "caution": "Some of these results are doubtful; see the notes after them.", "structure": {"cell": {"a": 5.458, "b": 12.305, "c": 5.783}, "sites": [["Cs", "4d", 0.0859, 0.0977, 0.25], ["V", "4d", 0.4494, 0.8279, 0.25], ["O", "4c", 0.4588, 0.25, 0], ["O", "4d", 0.1514, 0.8471, 0.25], ["O", "4d", 0.4102, 0.4451, 0.25]], "relaxed_in": "r²SCAN", "starting_structure": "a measured one from the Crystallography Open Database"}, "values": {"band_gap_by_G₀W₀_from_r²SCAN_in_eV": 5.45, "least_direct_gap_by_G₀W₀_from_r²SCAN_in_eV": 5.48, "excess_of_the_least_direct_gap_over_the_band_gap_by_G₀W₀_from_r²SCAN_in_eV": 0.03}, "notes_on_the_results": {"notes": ["Band gap by G₀W₀: 5.45 eV, indirect, from a point near k = (0.5, 0, 0.36) to the zone-boundary point k = (0.5, 0, 0). The least direct gap is 5.48 eV, at the zone-boundary point k = (0.5, 0, 0). Other k-points, in another valley or along a flat band, lie so near an edge in energy that whether the gap is direct is too close to tell. Taken at face value, the valence band is 0.02 eV lower at the zone-boundary point k = (0.5, 0.5, 0.5) than at a point near k = (0.5, 0, 0.36), and the conduction band is 0.02 eV higher at Γ than at the zone-boundary point k = (0.5, 0, 0). Here k is in the reciprocal axes of the conventional cell.", "In r²SCAN, G₀W₀'s two edge states lie 3.49 eV apart. The quasiparticles' weights Z are 0.74 at the top and 0.75 at the bottom.", "Convergence: 18 k-points, with the screening and the empty bands cut off at 100 eV, give an unconverged 5.76 eV between the final edge states. Extrapolating the mesh, from 8 and 18 points, changes that by 0.00 eV. The DFT code's own correction for the incomplete basis, taken from two further runs on that finer mesh, one without it and one with it and with the program's own choice of bands and screening cutoff, changes those states' separation by −0.30 eV. An edge lies between the mesh's points, where the correction is interpolated. The numerical error is about ±0.25 eV, mostly from the basis. That error's share from the basis isn't measured for this crystal, but is taken as 40% of the correction, and at least 0.25 eV.", "The compact d levels of V converge very slowly with the basis in GW, so where they form a band edge, the gap rests on the DFT code's correction for that basis, and may be off by a few tenths of an eV. But its accuracy isn't established for V, where the error may be larger. Spin–orbit coupling changes r²SCAN's gap by under 0.02 eV."], "on_the_method": {"caveats": ["The compact d levels of V converge very slowly with the basis in GW, so where they form a band edge, the gap rests on the DFT code's correction for that basis, and may be off by a few tenths of an eV. But its accuracy isn't established for V, where the error may be larger.", "An edge lies between the mesh's points, where the correction is interpolated. The numerical error is about ±0.25 eV, mostly from the basis. That error's share from the basis isn't measured for this crystal, but is taken as 40% of the correction, and at least 0.25 eV."], "uncertainty_of_the_calculation": {"band gap": "0.25 eV"}}}, "run_times": {"this_calculation": ["G₀W₀@r²SCAN quasiparticle energies with their ground state (20 atoms, 8 k-points, 962 bands, 100 eV screening cutoff): 88 s on 4 vCPUs (AMD EPYC).", "G₀W₀@r²SCAN quasiparticle energies with their ground state (20 atoms, 18 k-points, 962 bands, 100 eV screening cutoff): 67 s on 16 vCPUs (Intel Xeon).", "G₀W₀@r²SCAN quasiparticle energies without the basis correction, with their ground state (20 atoms, 18 k-points, 962 bands, 100 eV screening cutoff): 1.7 min on 16 vCPUs (Intel Xeon).", "G₀W₀@r²SCAN quasiparticle energies with the basis correction, with their ground state (20 atoms, 18 k-points, 592 bands, 101 eV screening cutoff): 85 s on 16 vCPUs (Intel Xeon).", "r²SCAN single point with band energies, 2 runs (20 atoms, 24 k-points): 9 s (bands at 1 k-point) and 11 s (bands at 7 k-points) on 4 vCPUs (AMD EPYC).", "r²SCAN+SOC single point with band energies (20 atoms, 24 k-points, with a search for the band edges over many further k-points): 14 s on 16 vCPUs (AMD EPYC).", "Together these used 78 vCPU-minutes."]}}